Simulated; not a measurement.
{"subject": "Diffusion of Sn in place of Ti, with one Ti vacancy, along the (113) twin boundary of TiSi2 (C54)", "series": ["Vacancies, alone or with a guest, diffusing along the (113) twin boundary of TiSi2 (C54), in which the moving element changes", "Diffusion of Sn in place of Ti, with one Ti vacancy, along grain boundaries of TiSi2 (C54), in which the boundary changes"], "method": "Plane-wave PAW r²SCAN, at a cutoff of 360 eV, with no spin–orbit coupling, zero-point energy, tunnelling or entropy. The periodic cell has 144 sites and one defect, 8.3 Å from its images. Its size is fixed, as are the atoms at its second boundary, 14.3 Å away. The perfect crystal's cell has 96 sites, and meshes that are about as dense. A learned potential proposed the defect's forms and the hops between them, some of several atoms at once, within about 4.5 Å of the boundary. An optimiser of ours then relaxed on r²SCAN's forces the forms that might be lowest, and the forms and saddles of the lowest routes, aiming at 0.03 eV/Å, on 5 k-points and with a Gaussian smearing of 0.25 eV. Those runs had no spin. It passed by those of the host's hops that the potential, corrected by the case's DFT results, put about 0.3 eV or more under their route's top. For some lesser hop it found only a path that stays under the route's top, and no saddle. Hops in which atoms pass from site to site in a ring round the cell, or that take an antisite about half its width from the rest of the defect, were left out. Each relaxed hop was traced from end to end, in steps that move no atom by more than about 1 Å, so a short one may have no points but its ends and its top. No frequencies were calculated. Each energy is a single point on 28 k-points, with a search for lower electronic states, extrapolated from a smearing of 0.15 eV. There the program solves a few k-points and interpolates to the rest, and the search's trials take a coarser mesh. The other methods are such single points on r²SCAN's deciding structures, on 28 k-points, scaled to their own volume of TiSi2: PBEsol (330 eV, lengths × 0.996) and RPBE (330 eV, lengths × 1.0114). Lengths, charges and moments are r²SCAN's. A route is a chain of hops that carries Sn on without end, at least partly along the named direction, and its migration barrier is its highest point over that defect's lowest form. A guest and its vacancy or extra atom travel together, within about half the cell's width, so routes on which they part are left out. Of the host's atoms only Ti was sent from site to site, so forms and routes with antisites weren't sought, though any that turned up count. They could raise or lower the barrier. Each migration barrier counts from the lowest state in its own cell, so where the boundary binds the mover it can have a higher one than the crystal and still carry more.", "known_errors": "In random cases without a gap, a second search, twice as hard and on another potential, changed the easiest direction's value by 0.03 eV on average (2% of the mean value), and by over 0.1 eV in 4 of 32, and the other direction's by 0.02 eV on average (1% of the mean value), and by over 0.1 eV in 3 of 32. In tests, mostly of metals' grain boundaries, a new search in a cell of about twice the area changed the easiest direction's value by 0.15 eV on average (8% of the mean value), and by over 0.1 eV in 7 of 12, and the other direction's by 0.13 eV on average (6% of the mean value), and by over 0.1 eV in 3 of 11. One ordered boundary or interface at 0 K isn't a real one, which is more disordered and has many routes. ", "lab_check": "Too few measurements could be compared to pass or fail our migration barriers in conducting compounds. The mean error of r²SCAN was 1.56 eV for 3 loosely measured activation energies of guests in films of TiN (205% of their size, with all of ours too high). Such measurements disagree widely, and a film may have open gaps between its grains.", "clean_boundary": {"method": "r²SCAN", "crystal": "C54", "disorientation_deg": 68.98, "energy_J_m2": 1.369, "excess_volume_A": 0.21, "roomiest_hole_radius_A": 2.13, "roomiest_hole_radius_in_the_bulk_A": 1.74, "repeat_in_coincidence_cells": 1, "found_by": "A search of 7,218 trials on interatomic potentials, ranked by the learned PET-MAD, varied the grains' slide, the boundary's number of atoms and its repeat, at the crystal's composition. r²SCAN relaxed the lowest candidates, and this is the lowest of those that ended soundly, or the simplest that ties with it. Another form lies within 3% of its energy."}, "doubts": ["At the boundary a lone Ti vacancy's lowest route passes through antisites in r²SCAN. Those weren't sought systematically beside the guest, so the guest's barrier may be too high, and its values don't compare with that vacancy's.", "Some of these results are doubtful; see the notes after them."], "in_the_perfect_crystal": [{"defect": "Sn in place of Ti, with one Ti vacancy", "searched": {"PET-MAD": {"starts": 30, "forms": 19, "paths": 124}, "r²SCAN": {"forms": 2, "paths": 2, "further_tops_looked_at": 4}}, "forms": [{"form": "A", "Sn": {"neighbours_A": {"Si": [2.71, 2.74, 2.77, 2.81, 2.93, 2.97, 3.0, 3.01, 3.01, 3.04], "Ti": [3.13, 3.15, 3.15, 3.28]}, "next_atom_beyond_those_A": 4.16, "Voronoi_volume_A3": 17.2, "from_the_nearest_Ti_site_A": 0.09, "Bader_charge_e": 0.2}, "emptiest_Ti_site_before_it_was_emptied": {"neighbours_A": {"Si": [2.55, 2.55, 2.55, 2.55, 2.74, 2.74, 2.74, 2.74, 2.78, 2.78], "Ti": [3.19, 3.19, 3.19, 3.19]}, "next_atom_beyond_those_A": 4.18, "Voronoi_volume_A3": 14.0}, "nearest_atom_to_that_site_now_A": 2.26, "Sn_to_that_A": 4.56, "over_the_lowest_form_eV": {"r²SCAN": 0.0}}, {"form": "B", "Sn": {"neighbours_A": {"Si": [2.73, 2.73, 2.74, 2.74, 2.98, 2.99, 3.03, 3.04, 3.04, 3.04], "Ti": [3.15, 3.15, 3.15, 3.15]}, "next_atom_beyond_those_A": 4.17, "Voronoi_volume_A3": 17.2, "from_the_nearest_Ti_site_A": 0.0, "Bader_charge_e": 0.18}, "emptiest_Ti_site_before_it_was_emptied": {"neighbours_A": {"Si": [2.55, 2.55, 2.55, 2.55, 2.74, 2.74, 2.74, 2.74, 2.78, 2.78], "Ti": [3.19, 3.19, 3.19, 3.19]}, "next_atom_beyond_those_A": 4.18, "Voronoi_volume_A3": 14.0}, "nearest_atom_to_that_site_now_A": 2.44, "Sn_to_that_A": 4.78, "over_the_lowest_form_eV": {"r²SCAN": 0.41}}], "main_hops": [{"hop": 1, "between_forms": ["A", "A"], "atoms_that_move_A": [["Sn", 4.48], ["Si", 0.81], ["Si", 0.81]], "Sn_at_the_top": {"neighbours_A": {"Si": [2.62, 2.62, 2.79, 2.8, 2.85, 2.86]}, "next_atom_beyond_those_A": 3.4, "Voronoi_volume_A3": 21.0, "Bader_charge_e": 0.33}, "top_over_its_two_ends_eV": {"r²SCAN": [2.39, 2.39]}, "top_over_the_lowest_form_eV": {"r²SCAN": 2.39}}, {"hop": 2, "between_forms": ["B", "A"], "atoms_that_move_A": [["Ti", 3.29]], "Ti_at_the_top": {"neighbours_A": {"Si": [2.35, 2.42, 2.43, 2.53]}, "next_atom_beyond_those_A": 2.86, "Voronoi_volume_A3": 17.1, "Bader_charge_e": 1.21}, "top_over_its_two_ends_eV": {"r²SCAN": [3.74, 4.16]}, "top_over_the_lowest_form_eV": {"r²SCAN": 4.16}}], "lowest_route_in_any_direction": {"hops_in_a_repeat": 6, "repeat_A": 5.92, "highest_hop": 2, "migration_barrier_eV": {"r²SCAN": 4.16, "PBEsol": 4.16, "RPBE": 3.87}}}], "at_the_boundary": [{"defect": "Sn in place of Ti, with one Ti vacancy", "searched": {"PET-MAD": {"starts": 126, "forms": 288, "paths": 979}, "r²SCAN": {"forms": 100, "paths": 44, "further_tops_looked_at": 41}}, "forms": [{"form": "A", "Sn": {"height_A": 0.52, "neighbours_A": {"Si": [2.71, 2.75, 2.79, 2.81, 2.86, 3.12, 3.32], "Ti": [2.85, 2.95, 2.97]}, "next_atom_beyond_those_A": 3.43, "Voronoi_volume_A3": 18.8, "from_the_nearest_Ti_site_A": 1.13, "Bader_charge_e": 0.15}, "emptiest_Ti_site_before_it_was_emptied": {"height_A": 1.2, "neighbours_A": {"Si": [2.51, 2.51, 2.54, 2.63, 2.64, 2.65, 2.68, 2.86]}, "next_atom_beyond_those_A": 3.15, "Voronoi_volume_A3": 15.1}, "nearest_atom_to_that_site_now_A": 2.21, "Sn_to_that_A": 3.97, "host_atoms_well_off_their_sites": 1, "over_the_lowest_form_eV": {"r²SCAN": 0.0}}, {"form": "B", "Sn": {"height_A": 0.16, "neighbours_A": {"Si": [2.82, 2.84, 2.86, 2.9, 2.99, 3.06, 3.31, 3.32, 3.42], "Ti": [2.94, 2.96]}, "next_atom_beyond_those_A": 3.62, "Voronoi_volume_A3": 21.0, "from_the_nearest_Ti_site_A": 1.54, "Bader_charge_e": 0.26}, "emptiest_Ti_site_before_it_was_emptied": {"height_A": 1.2, "neighbours_A": {"Si": [2.51, 2.51, 2.54, 2.63, 2.64, 2.65, 2.68, 2.86]}, "next_atom_beyond_those_A": 3.15, "Voronoi_volume_A3": 15.1}, "nearest_atom_to_that_site_now_A": 1.75, "Sn_to_that_A": 1.75, "host_atoms_well_off_their_sites": 2, "over_the_lowest_form_eV": {"r²SCAN": 0.5}}, {"form": "C", "Sn": {"height_A": 1.31, "neighbours_A": {"Si": [2.68, 2.73, 2.75, 2.79, 2.8, 3.1, 3.12, 3.18], "Ti": [2.9, 2.93, 3.24]}, "next_atom_beyond_those_A": 3.4, "Voronoi_volume_A3": 18.5, "from_the_nearest_Ti_site_A": 0.5, "Bader_charge_e": 0.15}, "emptiest_Ti_site_before_it_was_emptied": {"height_A": 1.96, "neighbours_A": {"Si": [2.47, 2.54, 2.59, 2.59, 2.62, 2.71, 2.73, 2.79, 2.8, 2.91], "Ti": [3.12, 3.13, 3.23]}, "next_atom_beyond_those_A": 4.03, "Voronoi_volume_A3": 14.3}, "nearest_atom_to_that_site_now_A": 2.23, "Sn_to_that_A": 3.03, "host_atoms_well_off_their_sites": 3, "over_the_lowest_form_eV": {"r²SCAN": 1.75}}, {"form": "D", "Sn": {"height_A": 1.95, "neighbours_A": {"Si": [2.71, 2.77, 2.78, 2.85, 2.96, 3.02, 3.02, 3.02, 3.02, 3.11], "Ti": [3.05, 3.09, 3.27]}, "next_atom_beyond_those_A": 4.07, "Voronoi_volume_A3": 18.3, "from_the_nearest_Ti_site_A": 0.13, "Bader_charge_e": 0.24}, "emptiest_Ti_site_before_it_was_emptied": {"height_A": 1.2, "neighbours_A": {"Si": [2.51, 2.51, 2.54, 2.63, 2.64, 2.65, 2.68, 2.86]}, "next_atom_beyond_those_A": 3.15, "Voronoi_volume_A3": 15.1}, "nearest_atom_to_that_site_now_A": 1.26, "Sn_to_that_A": 4.12, "host_atoms_well_off_their_sites": 6, "over_the_lowest_form_eV": {"r²SCAN": 1.92}}, {"form": "E", "Sn": {"height_A": 0.08, "neighbours_A": {"Si": [2.73, 2.73, 2.76, 2.78, 2.91, 3.2, 3.3], "Ti": [2.98, 3.04, 3.09, 3.12]}, "next_atom_beyond_those_A": 3.53, "Voronoi_volume_A3": 19.8, "from_the_nearest_Ti_site_A": 1.89, "Bader_charge_e": 0.08}, "antisites": ["Sn on Si, 2.5 Å from the empty site"], "atoms_between_sites": ["Si", "Si", "Si", "Si", "Si", "Si", "Ti"], "element_of_the_empty_site": "Ti", "emptiest_Ti_site_before_it_was_emptied": {"height_A": 0.5, "neighbours_A": {"Si": [2.56, 2.58, 2.63, 2.65, 2.66, 2.7, 2.73, 2.8, 2.91, 2.96]}, "next_atom_beyond_those_A": 3.24, "Voronoi_volume_A3": 15.3}, "nearest_atom_to_that_site_now_A": 1.86, "Sn_to_that_A": 4.17, "host_atoms_well_off_their_sites": 6, "over_the_lowest_form_eV": {"r²SCAN": 2.65}}, {"form": "F", "Sn": {"height_A": 2.03, "neighbours_A": {"Si": [2.65, 2.7, 2.76, 2.92, 2.97, 3.04, 3.06, 3.07, 3.21], "Ti": [3.06, 3.14, 3.14]}, "next_atom_beyond_those_A": 3.8, "Voronoi_volume_A3": 19.1, "from_the_nearest_Ti_site_A": 0.23, "Bader_charge_e": 0.15}, "emptiest_Ti_site_before_it_was_emptied": {"height_A": 0.5, "neighbours_A": {"Si": [2.56, 2.58, 2.63, 2.65, 2.66, 2.7, 2.73, 2.8, 2.91, 2.96]}, "next_atom_beyond_those_A": 3.24, "Voronoi_volume_A3": 15.3}, "nearest_atom_to_that_site_now_A": 2.19, "Sn_to_that_A": 4.64, "host_atoms_well_off_their_sites": 4, "over_the_lowest_form_eV": {"r²SCAN": 2.87}}, {"form": "G", "Sn": {"height_A": 1.1, "neighbours_A": {"Si": [2.73, 2.76, 2.87, 2.91, 3.21, 3.24, 3.33, 3.38], "Ti": [2.9, 3.05]}, "next_atom_beyond_those_A": 3.45, "Voronoi_volume_A3": 21.1, "from_the_nearest_Ti_site_A": 1.32, "Bader_charge_e": 0.23}, "emptiest_Ti_site_before_it_was_emptied": {"height_A": 0.5, "neighbours_A": {"Si": [2.56, 2.58, 2.63, 2.65, 2.66, 2.7, 2.73, 2.8, 2.91, 2.96]}, "next_atom_beyond_those_A": 3.24, "Voronoi_volume_A3": 15.3}, "nearest_atom_to_that_site_now_A": 2.05, "Sn_to_that_A": 3.68, "host_atoms_well_off_their_sites": 8, "over_the_lowest_form_eV": {"r²SCAN": 3.12}}], "main_hops": [{"hop": 1, "between_forms": ["C", "B"], "atoms_that_move_A": [["Ti", 3.84], ["Sn", 1.3], ["Si", 1.11], ["Si", 1.1]], "Sn_at_the_top": {"height_A": 0.01, "neighbours_A": {"Ti": [2.72, 2.83, 3.33], "Si": [2.73, 2.75, 2.87, 2.92, 3.04, 3.19, 3.39]}, "next_atom_beyond_those_A": 3.56, "Voronoi_volume_A3": 20.1, "Bader_charge_e": -0.02}, "top_over_its_two_ends_eV": {"r²SCAN": [1.63, 2.88]}, "top_over_the_lowest_form_eV": {"r²SCAN": 3.38}}, {"hop": 2, "between_forms": ["one that isn't listed", "one that isn't listed"], "atoms_that_move_A": [["Ti", 3.05], ["Sn", 0.97], ["Si", 0.96]], "Sn_at_the_top": {"height_A": 0.52, "neighbours_A": {"Si": [2.67, 2.76, 2.79, 2.82, 2.82, 3.08, 3.16, 3.34], "Ti": [2.86, 2.94, 2.95]}, "next_atom_beyond_those_A": 3.49, "Voronoi_volume_A3": 18.3, "Bader_charge_e": 0.12}, "top_over_the_lowest_form_eV": {"r²SCAN": 3.39}}, {"hop": 3, "between_forms": ["D", "F"], "atoms_that_move_A": [["Ti", 2.79], ["Si", 1.2], ["Si", 1.01]], "Ti_at_the_top": {"height_A": 0.84, "neighbours_A": {"Si": [2.43, 2.48, 2.48, 2.55, 2.71, 2.71, 3.02, 3.08], "Ti": [2.82]}, "next_atom_beyond_those_A": 3.68, "Voronoi_volume_A3": 16.7, "Bader_charge_e": 1.21}, "top_over_its_two_ends_eV": {"r²SCAN": [1.51, 0.56]}, "top_over_the_lowest_form_eV": {"r²SCAN": 3.43}}, {"hop": 4, "between_forms": ["one that isn't listed", "one that isn't listed"], "atoms_that_move_A": [["Ti", 2.75]], "Ti_at_the_top": {"height_A": 1.61, "neighbours_A": {"Si": [2.35, 2.45, 2.49, 2.55, 2.59], "Ti": [2.74]}, "next_atom_beyond_those_A": 3.03, "Voronoi_volume_A3": 15.4, "Bader_charge_e": 1.13}, "top": "A saddle that converged only to 0.12 eV/Å.", "top_over_the_lowest_form_eV": {"r²SCAN": 3.68}}, {"hop": 5, "between_forms": ["G", "E"], "atoms_that_move_A": [["Si", 1.86], ["Si", 1.76], ["Si", 1.43], ["Sn", 1.39]], "Sn_at_the_top": {"height_A": 1.01, "neighbours_A": {"Si": [2.64, 2.74, 2.89, 3.03, 3.04, 3.18, 3.24], "Ti": [2.85, 3.1, 3.29]}, "next_atom_beyond_those_A": 3.43, "Voronoi_volume_A3": 21.0, "Bader_charge_e": 0.24}, "top_over_its_two_ends_eV": {"r²SCAN": [0.56, 1.03]}, "top_over_the_lowest_form_eV": {"r²SCAN": 3.68}}, {"hop": 6, "between_forms": ["one that isn't listed", "one that isn't listed"], "atoms_that_move_A": [["Ti", 2.57], ["Si", 2.25], ["Si", 1.22], ["Si", 0.81]], "Ti_at_the_top": {"height_A": 0.51, "neighbours_A": {"Si": [2.44, 2.48, 2.51, 2.58, 2.63, 2.8, 2.97]}, "next_atom_beyond_those_A": 3.09, "Voronoi_volume_A3": 16.1, "Bader_charge_e": 1.24}, "top_over_the_lowest_form_eV": {"r²SCAN": 3.7}}, {"hop": 7, "between_forms": ["one that isn't listed", "one that isn't listed"], "atoms_that_move_A": [["Ti", 3.39], ["Sn", 0.97]], "Sn_at_the_top": {"height_A": 1.53, "neighbours_A": {"Si": [2.68, 2.8, 2.8, 2.84, 2.85, 2.95, 2.97, 3.13, 3.13], "Ti": [2.71, 3.07, 3.29, 3.36]}, "next_atom_beyond_those_A": 3.63, "Voronoi_volume_A3": 17.8, "Bader_charge_e": 0.09}, "top_over_the_lowest_form_eV": {"r²SCAN": 3.71}}], "lowest_route_along_[1-10]": {"hops_in_a_repeat": 24, "repeat_A": {"[1-10]": 4.76, "normal to [1-10]": 0.0}, "highest_hop": 3, "migration_barrier_eV": {"r²SCAN": 3.43, "PBEsol": 3.93, "RPBE": 3.35}}, "lowest_route_along_the_normal_to_[1-10]": {"highest_hop": 7, "migration_barrier_eV": {"r²SCAN": 3.71, "PBEsol": 4.06, "RPBE": 3.56}}}], "result": {"in the perfect crystal": {"migration_barrier_eV": {"r²SCAN": 4.16, "PBEsol": 4.16, "RPBE": 3.87}}, "along [1-10]": {"migration_barrier_eV": {"r²SCAN": 3.43, "PBEsol": 3.93, "RPBE": 3.35}}, "along the normal to [1-10]": {"migration_barrier_eV": {"r²SCAN": 3.71, "PBEsol": 4.06, "RPBE": 3.56}}, "segregation_energy_eV_negative_if_bound": {"r²SCAN": -3.9, "PBEsol": -3.72, "RPBE": -3.51}, "with_the_segregation_energy_counted": {"about": "That difference plus the segregation energy is the change in the activation energy of the flux that this defect carries, while it's dilute and in equilibrium with the perfect crystal. A strongly bound one soon fills its sites, and then gains less. Another defect may carry more.", "easiest_direction_less_the_perfect_crystal_eV": {"r²SCAN": -4.62, "RPBE": -4.03}}, "log10_rates": {"about": "The common logarithm of (kT/h) exp(−E/kT), per second, with that migration barrier as E. The prefactor is assumed, and entropies and correlation are left out, so it may be off by a few powers of ten. It's for a defect that is already there.", "at_100_C": {"perfect crystal": {"r²SCAN": -43.3, "PBEsol": -43.3, "RPBE": -39.4, "spread": 3.9}}, "at_400_C": {"perfect crystal": {"r²SCAN": -18.0, "PBEsol": -18.0, "RPBE": -15.8, "spread": 2.2}}}}, "structures": {"of": "Sn in place of Ti, with one Ti vacancy, at the boundary, relaxed in r²SCAN", "cell_A": [[9.5151, 0.0, 0.0], [3.6002, 7.5218, 0.0], [0.0, 0.0, 28.5201]], "boundary_at_z_A": 14.26, "symbols": "Si Si Si Si Si Si Si Si Si Si Si Si Ti Ti Ti Ti Ti Ti Ti Ti Si Si Si Si Si Si Si Si Si Si Si Si Si Si Si Si Si Si Si Si Si Si Si Si Si Si Si Si Si Si Si Si Si Si Si Si Si Si Si Si Si Si Si Si Si Si Si Si Si Si Si Si Si Si Si Si Si Si Si Si Si Si Si Si Si Si Si Si Si Si Si Si Si Si Si Si Si Si Si Si Si Si Si Si Ti Ti Ti Ti Ti Ti Ti Ti Ti Ti Ti Ti Ti Ti Ti Ti Ti Ti Ti Ti Ti Ti Ti Ti Ti Ti Ti Ti Ti Ti Ti Ti Ti Ti Ti Ti Ti Ti Sn", "lowest_form_A": [[0.09, 6.03, 0.62], [2.33, 2.71, 0.8], [2.41, 7.12, 0.99], [1.09, 3.11, 26.73], [-0.12, 5.99, 26.88], [1.19, 0.91, 28.02], [4.85, 6.03, 0.62], [7.09, 2.71, 0.8], [7.17, 7.12, 0.99], [5.85, 3.11, 26.73], [4.64, 5.99, 26.88], [5.94, 0.91, 28.02], [-0.02, 3.61, 1.32], [1.09, 0.76, 1.96], [3.6, 1.86, 27.32], [2.4, 4.92, 28.02], [4.74, 3.61, 1.32], [5.85, 0.76, 1.96], [8.36, 1.86, 27.32], [7.16, 4.92, 28.02], [2.35, 4.87, 2.13], [3.52, 1.89, 2.76], [0.04, 5.92, 3.01], [1.18, 3.07, 3.5], [1.13, 0.71, 4.49], [1.18, 5.31, 5.12], [3.58, 1.8, 5.26], [3.61, 6.42, 5.84], [3.54, 4.11, 6.84], [-0.04, 1.18, 7.39], [1.23, 5.21, 7.6], [2.43, 2.28, 8.16], [2.35, -0.04, 9.17], [2.36, 4.59, 9.76], [0.03, 1.09, 9.86], [0.09, 5.69, 10.56], [0.06, 3.39, 11.51], [1.17, 0.34, 11.94], [2.35, 4.4, 12.33], [3.78, 1.53, 12.61], [2.63, 6.48, 13.76], [3.76, 1.56, 14.9], [1.24, 4.78, 15.01], [0.97, 0.41, 15.5], [1.28, 2.65, 16.41], [0.06, 5.63, 17.03], [3.54, 1.58, 17.3], [2.4, 4.49, 17.78], [2.47, 6.8, 18.78], [2.41, 2.22, 19.41], [0.01, 5.71, 19.55], [-0.02, 1.11, 20.13], [0.05, 3.42, 21.12], [3.64, 6.33, 21.7], [2.36, 2.31, 21.9], [1.19, 5.21, 22.45], [1.26, 7.52, 23.45], [1.23, 2.91, 24.07], [3.57, 6.44, 24.21], [3.54, 1.8, 24.79], [3.61, 4.06, 25.83], [2.39, 7.06, 26.38], [7.11, 4.87, 2.13], [8.28, 1.89, 2.76], [4.8, 5.92, 3.01], [5.93, 3.07, 3.5], [5.89, 0.71, 4.49], [5.94, 5.31, 5.12], [8.34, 1.81, 5.26], [8.37, 6.42, 5.83], [8.3, 4.11, 6.84], [4.72, 1.18, 7.41], [5.99, 5.21, 7.61], [7.18, 2.29, 8.16], [7.09, -0.02, 9.16], [7.17, 4.58, 9.74], [4.81, 1.06, 9.92], [4.83, 5.7, 10.6], [4.68, 3.42, 11.5], [6.0, 0.34, 12.02], [6.82, 4.43, 12.23], [8.53, 1.5, 12.63], [6.12, 7.22, 13.85], [8.21, 1.47, 14.88], [5.98, 4.84, 14.92], [5.98, 0.43, 15.41], [6.01, 2.7, 16.42], [4.82, 5.63, 17.0], [8.3, 1.58, 17.3], [7.15, 4.5, 17.8], [7.23, 6.81, 18.77], [7.17, 2.22, 19.4], [4.76, 5.72, 19.54], [4.75, 1.1, 20.13], [4.81, 3.42, 21.12], [8.4, 6.33, 21.7], [7.12, 2.31, 21.9], [5.94, 5.22, 22.45], [6.02, 7.52, 23.45], [5.99, 2.91, 24.07], [8.32, 6.44, 24.21], [8.3, 1.8, 24.79], [8.37, 4.06, 25.83], [7.15, 7.06, 26.38], [2.39, 7.05, 3.67], [3.54, 4.16, 4.3], [1.19, 2.95, 6.04], [2.37, 0.04, 6.62], [3.6, 6.35, 8.4], [0.02, 3.45, 8.96], [2.4, 2.24, 10.69], [2.45, 6.81, 11.28], [1.3, 2.45, 13.72], [3.61, 3.9, 15.63], [2.43, 6.73, 16.23], [1.22, 0.46, 18.0], [0.04, 3.37, 18.56], [2.41, 4.58, 20.33], [1.23, 7.48, 20.91], [0.02, 1.16, 22.66], [3.59, 4.07, 23.27], [1.24, 5.25, 24.98], [1.19, 0.7, 25.59], [7.14, 7.05, 3.66], [8.3, 4.16, 4.3], [5.95, 2.95, 6.04], [7.12, 0.05, 6.62], [8.36, 6.35, 8.39], [4.77, 3.44, 8.97], [7.15, 2.24, 10.71], [7.17, 6.81, 11.36], [5.98, 2.54, 13.74], [8.37, 3.86, 15.68], [7.22, 6.76, 16.2], [5.96, 0.48, 17.99], [4.79, 3.37, 18.57], [7.16, 4.58, 20.33], [5.99, 7.48, 20.91], [4.77, 1.16, 22.66], [8.35, 4.07, 23.27], [6.0, 5.25, 24.98], [5.95, 0.7, 25.59], [-0.86, 5.92, 13.74]], "top_of_the_easiest_route_A": [[0.09, 6.03, 0.62], [2.33, 2.71, 0.8], [2.41, 7.12, 0.99], [1.09, 3.11, 26.73], [-0.12, 5.99, 26.88], [1.19, 0.91, 28.02], [4.85, 6.03, 0.62], [7.09, 2.71, 0.8], [7.17, 7.12, 0.99], [5.85, 3.11, 26.73], [4.64, 5.99, 26.88], [5.94, 0.91, 28.02], [-0.02, 3.61, 1.32], [1.09, 0.76, 1.96], [3.6, 1.86, 27.32], [2.4, 4.92, 28.02], [4.74, 3.61, 1.32], [5.85, 0.76, 1.96], [8.36, 1.86, 27.32], [7.16, 4.92, 28.02], [2.35, 4.87, 2.12], [3.53, 1.88, 2.75], [0.04, 5.92, 3.0], [1.18, 3.06, 3.48], [1.14, 0.71, 4.48], [1.19, 5.3, 5.08], [3.6, 1.79, 5.25], [3.62, 6.4, 5.79], [3.56, 4.09, 6.8], [-0.02, 1.17, 7.35], [1.24, 5.21, 7.54], [2.44, 2.28, 8.1], [2.4, -0.04, 9.15], [2.36, 4.6, 9.65], [-0.05, 1.06, 9.82], [0.13, 5.59, 10.6], [0.05, 3.18, 11.33], [1.27, 0.38, 11.71], [2.65, 4.35, 12.02], [3.8, 1.5, 12.57], [2.5, 5.86, 13.88], [3.52, 1.69, 14.92], [1.16, 3.78, 15.98], [2.68, -0.3, 13.89], [0.4, 1.54, 15.88], [-0.21, 5.54, 17.15], [3.52, 1.58, 17.35], [2.48, 4.29, 17.9], [2.55, 6.77, 19.02], [2.37, 2.2, 19.42], [0.03, 5.7, 19.6], [-0.02, 1.14, 20.17], [0.06, 3.43, 21.15], [3.64, 6.33, 21.74], [2.36, 2.32, 21.92], [1.18, 5.23, 22.47], [1.27, 7.52, 23.49], [1.23, 2.92, 24.09], [3.57, 6.44, 24.24], [3.54, 1.8, 24.79], [3.61, 4.06, 25.84], [2.39, 7.06, 26.4], [7.11, 4.86, 2.13], [8.28, 1.89, 2.75], [4.8, 5.92, 3.01], [5.94, 3.06, 3.5], [5.9, 0.7, 4.48], [5.95, 5.29, 5.1], [8.34, 1.8, 5.23], [8.38, 6.4, 5.83], [8.3, 4.08, 6.8], [4.73, 1.14, 7.4], [6.02, 5.18, 7.59], [7.2, 2.25, 8.18], [7.1, -0.08, 9.16], [7.2, 4.52, 9.8], [4.86, 1.01, 9.92], [4.85, 5.65, 10.36], [4.81, 3.38, 11.47], [5.96, 0.3, 12.12], [7.2, 4.4, 12.37], [8.32, 2.33, 13.22], [8.48, 6.18, 14.08], [9.63, 0.38, 13.76], [5.94, 4.99, 14.96], [5.74, 0.58, 15.26], [5.93, 2.74, 16.35], [5.02, 5.62, 17.09], [8.05, 1.85, 17.24], [7.14, 4.46, 17.82], [7.25, 6.79, 18.83], [7.18, 2.19, 19.47], [4.76, 5.7, 19.59], [4.74, 1.11, 20.12], [4.82, 3.41, 21.13], [8.39, 6.34, 21.73], [7.12, 2.32, 21.95], [5.94, 5.21, 22.47], [6.02, 7.52, 23.46], [5.98, 2.91, 24.1], [8.32, 6.44, 24.23], [8.3, 1.81, 24.8], [8.37, 4.07, 25.84], [7.15, 7.06, 26.39], [2.39, 7.05, 3.65], [3.55, 4.14, 4.28], [1.2, 2.94, 6.01], [2.37, 0.01, 6.61], [3.61, 6.34, 8.31], [0.03, 3.43, 8.89], [2.45, 2.23, 10.6], [2.44, 6.8, 11.3], [0.52, 4.42, 13.42], [3.6, 4.11, 15.59], [1.2, 0.42, 18.07], [0.06, 3.36, 18.57], [2.41, 4.57, 20.36], [1.22, 7.5, 20.97], [0.01, 1.17, 22.69], [3.59, 4.08, 23.28], [1.24, 5.26, 25.0], [1.19, 0.7, 25.6], [7.15, 7.04, 3.66], [8.3, 4.15, 4.28], [5.95, 2.92, 6.04], [7.13, 0.04, 6.6], [8.38, 6.3, 8.4], [4.79, 3.39, 8.93], [7.17, 2.15, 10.76], [7.21, 6.77, 11.43], [4.77, 5.6, 12.85], [5.81, 2.67, 13.74], [8.22, 3.8, 15.5], [7.26, 6.81, 16.26], [5.96, 0.47, 17.92], [4.82, 3.37, 18.56], [7.18, 4.58, 20.36], [5.98, 7.48, 20.92], [4.77, 1.16, 22.67], [8.34, 4.08, 23.28], [6.0, 5.26, 24.99], [5.95, 0.7, 25.6], [2.32, 6.76, 16.4]]}, "notes_on_the_results": {"doubts": ["For Sn in place of Ti, with one Ti vacancy, at the boundary: its route along [1-10] passes a form with an atom on another element's site, and such routes weren't sought systematically.", "For Sn in place of Ti, with one Ti vacancy, at the boundary: its route along the normal to [1-10] passes a form with an atom on another element's site, and such routes weren't sought systematically."]}, "run_times": ["search for forms and paths on the learned potential PET-MAD (143 atoms): 4,285 s on 16 vCPUs (Intel Xeon).", "r²SCAN relaxations of forms, paths and saddles in the DFT code, 24 runs (143 atoms): 13 to 226 s each on one H100.", "force constants on the learned potential PET-MAD, from which DFT's optimiser starts, 19 runs (143 atoms): 56 to 353 s each on 8 vCPUs (AMD EPYC, Intel Xeon).", "search for forms and paths on the learned potential PET-MAD, 22 runs (95 to 143 atoms): 2 to 2,783 s each on 8 vCPUs (AMD EPYC, Intel Xeon).", "r²SCAN single point, with a search for lower electronic states, in the DFT code, 14 runs (143 atoms): 29 to 45 s each on one H100.", "PBEsol stresses of the perfect crystal, for its lattice, in the DFT code (6 atoms): 76 s on 16 vCPUs (AMD EPYC).", "PBEsol single point, with a search for lower electronic states, in the DFT code, 6 runs (143 to 144 atoms): 20 to 28 s each on one H100.", "RPBE stresses of the perfect crystal, for its lattice, in the DFT code (6 atoms): 59 s on 16 vCPUs (AMD EPYC).", "RPBE single point, with a search for lower electronic states, in the DFT code, 6 runs (143 to 144 atoms): 17 to 33 s each on one H100.", "r²SCAN single point, with a search for lower electronic states, in the DFT code (144 atoms): 26 s on one H200.", "r²SCAN relaxations of forms, paths and saddles in the DFT code, 4 runs (95 atoms): 137 to 1,109 s each on 8 vCPUs (AMD EPYC 9755).", "r²SCAN single point, with a search for lower electronic states, in the DFT code, 5 runs (95 to 96 atoms): 278 to 429 s each on 8 vCPUs (AMD EPYC, AMD EPYC 9755).", "PBEsol single point, with a search for lower electronic states, in the DFT code, 3 runs (95 to 96 atoms): 115 to 216 s each on 8 vCPUs (AMD EPYC, AMD EPYC 9755).", "RPBE single point, with a search for lower electronic states, in the DFT code, 3 runs (95 to 96 atoms): 99 to 182 s each on 8 vCPUs (AMD EPYC, AMD EPYC 9755)."]}